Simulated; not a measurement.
{"formula": "Cu3AsSe2S2", "space_group": "Fmm2", "property": "electronic permittivity and Born charges", "method": {"name": "HSE06 perturbation theory, with the ions held, on the structure from r²SCAN", "program": "dft", "known_error": "In our tests of HSE06 on 19 crystals without moments, the electronic permittivity was typically 2% from the measured one, and at worst 35% too low."}, "notes": ["HSE06, or a U, can also open a gap in a crystal that is really a metal, and an insulator's response then doesn't apply to it.", "The remaining notes are on the crystal's structure and ground state.", "r²SCAN puts Cu's and Ag's filled d levels too high, so such a compound's gap is typically 0.6 to 1.1 eV too narrow, and can close."], "caution": "Some of these results are doubtful; see the notes after them.", "values": {"electronic_permittivity": null, "refractive_index": null, "principal_refractive_indices": null, "birefringence": null, "reflectance_below_the_gap": null, "electronic_polarisability_Å3_per_formula_unit": null, "electronic_permittivity_tensor": null, "born_charges_e": null}, "structure": {"cell": {"a": 7.592, "b": 7.703, "c": 10.787}, "sites": [["Cu", "4a", 0, 0, 0], ["Cu", "8b", 0.25, 0.25, 0.2241], ["As", "4a", 0, 0, 0.4894], ["Se", "8c", 0, 0.245, 0.8598], ["S", "8d", 0.2529, 0, 0.1151]], "relaxed_in": "r²SCAN", "starting_structure": "a calculated one from the Open Quantum Materials Database"}, "ground_state": {"method": "r²SCAN", "program": "dft", "energy_above_hull_meV_per_atom": 28, "magnetic_order": "none"}, "notes_on_the_results": {"notes": ["No permittivity is given. The response's own run in HSE06 ended with no gap, or almost none. It had only one start, so its state needn't be the lowest.", "The crystal has no gap in r²SCAN, and a separate run found one of 0.11 eV in HSE06."]}, "run_times": {"this_property": ["HSE06 single point (8 atoms, 4×4×4 k-mesh): 52 s on 16 vCPUs (AMD EPYC)."]}}